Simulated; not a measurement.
{"material": "amorphous La₂Si₂O₇", "defect": "interstitial K", "method": "These results are calculated by density functional theory, in the hybrid HSE06 unless a key names another functional. The film is modelled by 6 periodic cells, with no surface, which were chosen from 8 for a low energy, a wide gap and few dangling bonds. First the learned potential PET-MAD-S 1.6 quenched them from the melt at about 70 K/ps, with springs to keep hot anions from pairing. r²SCAN then aged each by keeping whichever of over 100 local disturbances lowered it, and r²SCAN+rVV10 relaxed it to zero stress. Plain r²SCAN then relaxed its atoms once more. Each site is a random hollow of a cell. The film only relaxes about the defect, and isn't melted or annealed with it, so an impurity that was there during growth may be bonded otherwise. The search can move the defect by a bond or more, and to another place at each charge. Our plane-wave PAW DFT code relaxed each charge at fixed volume and spin, first in r²SCAN (500 eV) from distorted starts and from the neighbouring charges' structures, and then in HSE06 (450 eV) from the best of those, at Γ. Spin–orbit coupling and zero-point motion are left out. Charged cells have Kumagai and Oba's correction, and vertical levels that of Gake et al., both in our own code, with the film's dielectric constants from perturbation theory in r²SCAN, at Γ in one to three of its cells.", "known_error": "In our tests, mostly on vacancies, H and main-group guests in oxides and nitrides, a site's thermodynamic level in HSE06 moved by 0.05 eV in VASP at the same structures (root mean square), by 0.2 in a cell four times as large, and by 0.2 with 60% more starts, which moved a mean of six sites by 0.1. Most hardly moved, and a few by 1 eV or more. Those starts moved HSE06's vertical levels by 0.4 eV, and formation energies in both HSE06 and r²SCAN by 0.2, apart from two sites in Si₃N₄. Where we compared them, HSE06's gaps of such cells lay from about 1.5 eV under measured ones (SiO₂ and AlN) to about 1 over (Nb₂O₅), so whether a level near an edge is in a real film's gap isn't settled.", "check_against_measurements": "In HSE06, eleven vertical levels in amorphous oxides were 0.9 eV from measured absorption, photoemission and detrapping energies (root mean square), which misses our bar of 0.6, though an absorption also has the attraction that these leave out. The error in a change was 1.2 eV, against 2.1 for predicting none. HSE06's thermodynamic levels in two silicate glasses failed against redox potentials in melts: under 80% of pairs were in order, and changes were worse than predicting none. A melt compensates each charge and these cells don't, and the errors follow the defect's charge, by about 1 eV for each unit.", "definitions": "A level is the Fermi level at which two relaxed charges are equal in energy, whatever barrier lies between them. A vertical level keeps the atoms of its first charge, and has no attraction between electron and hole. Each method's edges are its own highest filled and lowest empty levels of the same cell with nothing added. They can be tail states, and they and the film's own traps can lie on the miscoordinated atoms that a fast quench leaves. U is the level at which a charge gains an electron less that at which it loses one. It is given only at sites where every carrier is on or beside the defect, and the spin on the K changes in both steps with no bond between anions made or broken, so its mean needn't be the difference of the mean levels. A carrier counts as spread if under about half of it lies in a sphere of 15 atoms' volume. So small a cell can't hold a shallow, hydrogen-like state. A state with no unpaired electron is spin-restricted. Each method has its own state of each charge, which is the lowest that it found, except that one with a spread carrier has to be 0.7 eV lower to count, and one with a carrier trapped elsewhere 0.5 eV. Charges that weren't tried can be lower, as the film itself can trap further carriers. A bond is any contact within 0.45 Å of the covalent radii's sum that no third atom bridges at over 80°. Formation energies have the Fermi level at the method's own valence edge, and exchange atoms with bcc K. They leave out what the glass itself gained, where undoing the defect shows a gain. If the K held all the change, its formal valence would be the charge. An atom's spin or share is that in its Voronoi cell.", "charges_tried": ["+1", "0"], "site": "3 of 6", "place_angstrom": [1.31, 12.19, 10.22], "the_host_cells_atoms_by_number_of_bonds_in_r2scan": {"La": {"6": 5, "7": 5, "8": 8, "9": 2}, "O": {"2": 6, "3": 41, "4": 23}, "Si": {"4": 20}}, "structure_before_relaxing_made_from_the_r2scan_host": {"lattice_angstrom": [[11.81, 0.289, 0.08], [0.31, 12.136, 0.123], [0.08, 0.119, 11.095]], "positions_angstrom": {"La1": [2.9, 0.61, 9.01], "La2": [9.07, 11.28, 7.89], "La3": [2.31, 6.81, 6.13], "La4": [4.66, 9.2, 4.37], "La5": [11.25, 7.56, 8.66], "La6": [0.6, 5.82, 1.47], "La7": [6.81, 10.69, 10.8], "La8": [9.57, 10.45, 2.65], "La9": [7.9, 5.48, 3.85], "La10": [0.97, 10.53, 6.26], "La11": [8.56, 6.99, 11.6], "La12": [9.14, 1.71, 4.58], "La13": [5.06, 5.18, 8.79], "La14": [9.19, 1.2, 11.03], "La15": [0.87, 11.96, 1.95], "La16": [0.75, 3.51, 7.18], "La17": [2.43, 9.13, 9.3], "La18": [5.68, 0.38, 2.59], "La19": [8.43, 3.97, 7.58], "La20": [3.41, 3.12, 1.04], "O21": [3.61, 7.03, 4.22], "O22": [7.1, 0.71, 9.63], "O23": [8.94, 7.86, 9.38], "O24": [3.94, 8.6, 0.26], "O25": [1.64, 11.87, 4.22], "O26": [6.65, 7.6, 4.76], "O27": [5.0, 1.09, 6.69], "O28": [6.82, 0.6, 4.6], "O29": [8.92, 9.14, 4.76], "O30": [3.34, 6.92, 8.65], "O31": [2.51, 10.79, 0.04], "O32": [4.67, 9.29, 6.69], "O33": [6.91, 8.97, 8.21], "O34": [2.03, 9.01, 4.79], "O35": [6.86, 9.89, 3.4], "O36": [3.17, 5.23, 2.19], "O37": [11.98, 10.16, 3.12], "O38": [2.94, 4.69, 10.07], "O39": [4.77, 1.83, 10.42], "O40": [10.56, 5.8, 10.9], "O41": [9.24, 3.58, 9.91], "O42": [4.37, 11.6, 4.32], "O43": [10.91, 11.25, 0.69], "O44": [5.34, 5.19, 3.84], "O45": [10.7, 5.78, 3.21], "O46": [1.29, 7.5, 2.7], "O47": [10.44, 9.49, 6.88], "O48": [10.03, 0.85, 8.82], "O49": [5.5, 2.84, 2.14], "O50": [9.65, 4.89, 5.37], "O51": [5.05, 7.22, 2.17], "O52": [1.03, 3.55, 1.19], "O53": [6.73, 11.1, 6.85], "O54": [10.39, 2.67, 6.82], "O55": [5.1, 10.7, 8.98], "O56": [7.32, 4.92, 1.54], "O57": [7.09, 2.51, 0.25], "O58": [8.72, 7.52, 6.82], "O59": [2.34, 10.97, 8.01], "O60": [1.3, 5.56, 8.09], "O61": [6.45, 3.23, 8.85], "O62": [10.83, 12.27, 6.54], "O63": [1.3, 6.91, 10.31], "O64": [0.58, 4.98, 5.29], "O65": [9.18, 10.7, 10.1], "O66": [11.88, 3.7, 9.9], "O67": [11.14, 1.9, 0.81], "O68": [4.91, 10.83, 1.3], "O69": [2.7, 1.45, 5.34], "O70": [0.65, 1.19, 7.76], "O71": [4.4, 5.44, 6.44], "O72": [7.17, 6.17, 8.38], "O73": [11.66, 9.65, 9.78], "O74": [9.96, 8.83, 0.77], "O75": [7.87, 11.76, 1.43], "O76": [10.86, 7.32, 5.41], "O77": [6.65, 8.42, 11.42], "O78": [1.23, 8.38, 7.42], "O79": [2.95, 1.18, 2.58], "O80": [3.14, 2.72, 7.54], "O81": [4.57, 3.16, 5.2], "O82": [2.78, 9.71, 2.43], "O83": [7.78, 1.22, 6.79], "O84": [5.24, 6.3, 10.8], "O85": [10.06, 0.36, 3.17], "O86": [8.05, 2.83, 2.81], "O87": [6.83, 4.41, 5.77], "O88": [8.32, 7.65, 2.77], "O89": [1.84, 1.67, 10.84], "O90": [10.46, 5.19, 8.32], "Si91": [5.71, 10.0, 7.66], "Si92": [2.77, 0.45, 4.03], "Si93": [7.58, 8.55, 3.9], "Si94": [3.86, 2.16, 6.22], "Si95": [6.98, 3.34, 1.68], "Si96": [10.54, 10.11, 10.84], "Si97": [2.23, 5.96, 9.38], "Si98": [3.55, 10.04, 1.01], "Si99": [6.31, 2.08, 9.98], "Si100": [10.89, 1.29, 7.54], "Si101": [7.85, 7.6, 8.21], "Si102": [5.18, 7.51, 0.56], "Si103": [0.5, 2.51, 0.08], "Si104": [10.47, 4.58, 9.84], "Si105": [1.49, 8.96, 3.25], "Si106": [4.2, 6.11, 3.05], "Si107": [10.94, 5.74, 4.8], "Si108": [9.76, 8.39, 5.94], "Si109": [5.27, 4.61, 5.38], "Si110": [6.45, 0.54, 6.17], "K111": [1.31, 12.19, 10.22]}}, "gap_in_hse06_ev": 5.94, "gap_in_r2scan_ev": 4.68, "levels": [{"charges": "+1/0", "above_valence_edge_in_hse06_ev": 5.03, "below_conduction_edge_in_hse06_ev": 0.91, "above_valence_edge_in_r2scan_ev": 4.14, "notes_on_hse06": ["Here a carrier lies mainly on the film's atoms beyond the defect's first neighbours at charge 0, in a trap that the film has anyway or that the defect made."]}], "states_in_hse06": [{"charge": "+1", "unpaired_electrons": 0, "lowest_of_the_charges_tried_at_fermi_levels": "below 5.03 eV", "formation_energy_in_r2scan_ev": -3.36, "correction_included_in_hse06_ev": 0.27, "bonds_of_the_added_K": "O at 2.53, O at 2.60, O at 2.62, O at 2.63, O at 2.63, O at 2.67, O at 2.78, O at 2.79 Å", "unpaired_electrons_tried_in_either_method": [0], "starts": {"HSE06": 1, "r²SCAN": 7}, "largest_force_ev_per_angstrom": 0.023, "relaxed_positions_of_atoms_that_moved_over_0.15_angstrom": {"La1": [3.31, 0.61, 8.96], "La8": [9.47, 10.52, 2.74], "La15": [0.68, 12.05, 2.22], "La17": [2.87, 9.13, 9.07], "La19": [8.46, 4.13, 7.6], "O31": [2.69, 10.78, -0.19], "O54": [10.26, 2.7, 6.7], "O62": [10.7, 12.26, 6.4], "O67": [11.28, 1.75, 0.53], "O69": [2.76, 1.58, 5.21], "O70": [0.51, 1.14, 7.53], "O73": [11.53, 9.63, 9.92], "O74": [9.68, 8.93, 0.88], "O81": [4.8, 3.09, 5.29], "O82": [2.64, 9.84, 2.32], "O86": [7.99, 2.94, 2.89], "O87": [6.84, 4.57, 5.86], "O89": [1.98, 1.76, 10.55], "Si96": [10.39, 10.11, 10.92], "Si100": [10.75, 1.31, 7.36], "Si103": [0.6, 2.48, -0.07], "K111": [0.66, 11.8, 9.82]}}, {"charge": "0", "unpaired_electrons": 1, "carriers": "some trapped elsewhere in the film", "lowest_of_the_charges_tried_at_fermi_levels": "above 5.03 eV", "formation_energy_in_r2scan_ev": 0.78, "bonds_of_the_added_K": "O at 2.50, O at 2.59, O at 2.60, O at 2.60, O at 2.66, O at 2.71, O at 2.78, O at 2.92 Å", "atoms_with_most_spin": [{"atom": "La12", "spin": 0.38, "from_the_added_atom_angstrom": 6.3, "bonds": "O at 2.22, O at 2.50, O at 2.52, O at 2.54, O at 2.71, O at 2.77 Å"}, {"atom": "La8", "spin": 0.13, "from_the_added_atom_angstrom": 5.1, "bonds": "O at 2.36, O at 2.48, O at 2.50, O at 2.51, O at 2.54, O at 2.55, O at 2.57 Å"}], "unpaired_electrons_tried_in_either_method": [1], "starts": {"HSE06": 2, "r²SCAN": 14}, "largest_force_ev_per_angstrom": 0.025, "relaxed_positions_of_atoms_that_moved_over_0.15_angstrom": {"La1": [3.14, 0.7, 8.86], "La5": [11.35, 7.64, 8.74], "La8": [9.41, 10.57, 2.84], "La9": [8.28, 5.08, 3.75], "La12": [8.96, 1.52, 4.68], "La15": [0.66, 12.02, 2.24], "La17": [2.97, 9.18, 8.98], "La19": [8.51, 4.15, 7.59], "O25": [1.63, 11.99, 4.37], "O26": [6.48, 7.82, 4.96], "O28": [6.54, 0.74, 4.59], "O29": [8.98, 8.88, 4.68], "O31": [2.73, 10.8, -0.26], "O32": [4.59, 9.18, 6.82], "O33": [7.04, 8.97, 8.08], "O35": [7.01, 9.73, 3.27], "O37": [11.87, 10.2, 3.4], "O40": [10.53, 5.79, 11.07], "O43": [10.75, 11.18, 0.83], "O45": [10.82, 5.72, 3.29], "O46": [1.17, 7.58, 2.6], "O50": [9.87, 5.02, 5.55], "O53": [6.6, 11.03, 6.71], "O58": [8.88, 7.43, 6.87], "O59": [2.37, 11.08, 7.91], "O64": [0.77, 5.03, 5.31], "O67": [11.27, 1.71, 0.51], "O69": [2.82, 1.66, 5.18], "O71": [4.58, 5.53, 6.45], "O73": [11.43, 9.54, 10.02], "O74": [9.52, 8.91, 0.96], "O76": [11.08, 7.38, 5.46], "O81": [4.84, 3.23, 5.33], "O82": [2.49, 9.87, 2.24], "O83": [7.66, 1.08, 6.79], "O85": [10.11, 0.53, 3.06], "O87": [7.03, 4.56, 5.72], "O88": [8.1, 7.24, 2.9], "O89": [1.97, 1.78, 10.58], "O90": [10.48, 5.3, 8.44], "Si93": [7.55, 8.36, 3.93], "Si96": [10.27, 10.05, 11.0], "Si103": [0.58, 2.47, -0.04], "Si107": [11.12, 5.8, 4.88], "Si109": [5.46, 4.73, 5.38], "Si110": [6.3, 0.5, 6.15], "K111": [0.61, 11.66, 9.89]}}]}